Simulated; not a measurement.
{"title": "Co-reactant's ligand exchange, on α-cristobalite SiO₂(101) with 4.9 single silanols per nm²: first GaEt₃ binds at O–H and loses Et as C₂H₆; then H₂O replaces the grafted group's Et with OH, releasing C₂H₆; and in this step H₂O replaces the grafted group's Et with OH, releasing C₂H₆", "sort": "co-reactant's ligand exchange", "process": "Steps of this sort occur in a co-reactant's half-cycle of atomic layer deposition. These molecules and this surface are one of many combinations that were calculated for comparison, and need not be a working process.", "equation": "O–GaEt(OH)* + H₂O → O–Ga(OH)₂* + C₂H₆", "notation": "A star marks what is bound to the surface. The atoms before a grafted atom count the surface's hydrogens that its ligands have taken, and it may be bonded to more. Et is ethyl.", "surface": "α-cristobalite SiO₂(101) with 4.9 single silanols per nm², carrying the product of O–H* + GaEt₃ → O–GaEt₂* + C₂H₆, and then of O–GaEt₂* + H₂O → O–GaEt(OH)* + C₂H₆. Its Ga atom is bonded to one O and one OH of the face's own", "molecules": ["GaEt₃, triethylgallium (TEGa)", "H₂O, water", "C₂H₆, ethane"], "series": [{"series": "on α-cristobalite SiO₂(101) with 4.9 single silanols per nm²: first MEt₃ binds at O–H and loses Et as C₂H₆; then H₂O replaces the grafted group's Et with OH, releasing C₂H₆; and in this step H₂O replaces the grafted group's Et with OH, releasing C₂H₆", "what_changes": "the central atom M", "here": "Ga"}, {"series": "on α-cristobalite SiO₂(101) with 4.9 single silanols per nm²: first GaL₃ binds at O–H and loses L as HL; then H₂O replaces the grafted group's L with OH, releasing HL; and in this step H₂O replaces the grafted group's L with OH, releasing HL", "what_changes": "the ligand L", "here": "Et"}, {"series": "on α-cristobalite SiO₂(101) with 4.9 single silanols per nm²: H₂O replaces one Et of grafted GaEt₃ after another", "what_changes": "the number of ligands already replaced", "here": 1}], "method": {"slab": "The slab was cut from the bulk crystal, with two sheets of tetrahedra. Its lowest layers are held at the bulk's places, and their cut bonds are capped with H. Its top was annealed with the learned potential PET-MAD-S 1.6, and r²SCAN+rVV10 then chose among several forms. The cell has r²SCAN+rVV10's own lattice constants. For this record DFT relaxed all but the 40 held atoms of the slab's 121 (GaSi₃₂C₂H₂₁O₆₅), in a periodic cell of 12.86 by 12.86 Å at 99° (1.63 nm²) that is 25 Å high. Any DFT that went into making the slab beforehand, as for its lattice constants, was done in our DFT code, another plane-wave PAW code.", "dft": "Plane-wave PAW DFT in VASP 6.6.1, with a cutoff of 500 eV, the Γ point alone, Gaussian smearing of 0.01 eV and a dipole correction. Each gas is one molecule in a box, at the same cutoff. The PAW datasets are VASP's C_GW_new, Ga_d, H_GW, O_GW_new and Si, whose projectors are applied in real space on slabs. Structures were converged on r²SCAN+rVV10's own forces, to 0.03 eV/Å unless a doubt says otherwise, by our optimiser, in which a learned potential only chooses the next point. Each energy is then a single point from a fresh start, with its total moment held at a whole number. Where a closed shell on a slab had orbitals that polarise easily, or a narrow gap, a start with opposed moments was tried too, and a triplet if that won, if the gap was narrow or, in r²SCAN+rVV10, if one atom had filled and empty levels close together. A molecule with a small gap was tried at other total moments. Other methods began from r²SCAN+rVV10's moments, and on a slab kept an open shell's total. The lowest state is given, and that search can miss a lower one. The values in HSE06-D3(BJ), rev-vdW-DF2 and RPBE are such single points on r²SCAN+rVV10's structures, and not those methods' own minima or saddles. RPBE has no dispersion term, so can put a state that dispersion binds, as it does a large adsorbed molecule, far too high. Short launches in RPBE start each run, seed its spins, and print the charges of r²SCAN+rVV10's orbitals, which they then hold still. Their energies and forces, of which VASP can warn, aren't used.", "search": "Paths were searched with the potential PET-MAD (PET-MAD-S 1.6, learned from r²SCAN without spin), with D3(BJ) added. From 3 choices of reacting atoms it relaxed 205 poses with the bonds half made, tried to climb from 32 of them to saddles, and drove the bonds from 20 other starts, and found 42 paths, repeats included. The choices were of these sorts: at the grafted Ga, with the molecule's hydrogen going straight to the Et; at the grafted Ga, with the molecule's proton passed on by an OH bonded to one Si; at the grafted Ga, with the molecule's proton passed on by an OH bonded to one Ga and one Si. A second learned potential made 169 further searches for saddles and relaxed 200 poses of the adsorbed gas. 9 of the lowest paths were then tried in DFT. The record gives one that runs downhill from the gas if there is one, and otherwise the lowest, preferring those without side reactions. Each saddle has a negative curvature in DFT, and was followed down on both sides. A lower path, or another reaction altogether, may exist. Any barrier between the gas and the path's start wasn't searched for in DFT.", "clusters": "A value “on a cluster” is the slab's in HSE06-D3(BJ), plus the named method's less HSE06-D3(BJ)'s on C2H13GaO4Si, which is cut from each structure around the reacting atoms, with H on its 4 cut bonds. A gas is its own cluster. Those runs are PySCF's, all-electron and scalar-relativistic (X2C), with density fitting and no counterpoise correction. The functionals are in x2c-TZVPPall with added diffuse functions, and the VV10 and rVV10 terms are evaluated on densities that were converged without them. CCSD(T) is on restricted Hartree–Fock orbitals in x2c-TZVPPall, with a frozen core, and without the empty natural orbitals that MP2 and HSE06 hardly fill. MP2 adds those orbitals and the step to x2c-QZVPPall with diffuse functions, without extrapolating. Whatever the cluster leaves out, such as most of a molecule's binding by dispersion, stays the hybrid's. As a test of the cut, the change from r²SCAN+rVV10 to HSE06-D3(BJ) in the barrier differs by 0.04 eV between cluster and slab, or 2% of that value. In six other cases, ωB97M-V's values on a cluster lay a mean 0.07 eV (6%) from its values on the whole slab in our DFT code, mostly binding more, and 0.19 eV (25%) for one adsorption.", "zero_point_terms": "They are harmonic, from the vibrations of 17 atoms at and around the reacting bonds, with all the others held. Each is for r²SCAN+rVV10's own states, and needn't suit a method whose value is between others. DFT's are from central differences of 0.03 Å, which soften the turning of an X–H, so that a free H₂'s or HF's reads up to about 200i cm⁻¹. "}, "known_errors": ["This sort of step missed our check against measurements. Against 4 measured apparent activation energies, of silanes with silica's OH and of water with Al–CH₃, with zero-point terms added, r²SCAN+rVV10 was off by 0.27 eV on average (31% of their mean size), and too low in 2. On the same structures the error was 0.26 eV (30%) in HSE06-D3(BJ), 0.28 eV (33%) in rev-vdW-DF2, 0.48 eV (56%) in RPBE. Of 5 differences over 0.3 eV between those cases, r²SCAN+rVV10 had the right sign in 3, and was off by 0.45 eV (55%) on average. One reference was measured in supercritical CO₂, and one is our slope through two measured rates. No barrier of a metal precursor, or on a nitride, was checked. As a rough test of energies, one molecule's ligand exchanges in r²SCAN+rVV10 released this share of a whole cycle's measured heat, which includes the film's condensation: 72% for Al₂O₃. These checks, and any counts of repeated searches, are from calculations in our DFT code, another code. On our DFT code's structures for 81 cases, VASP's barriers and energies differed from that code's by a mean 0.016 eV in r²SCAN+rVV10 (1.4% of their mean size), by 0.009 eV or less in HSE06-D3(BJ) and RPBE (under 1%), and by 0.031 eV in rev-vdW-DF2 (3%). In the 38 quickest of 64 cases that were repeated whole, r²SCAN+rVV10's values differed by a median 0.013 eV (1%). But three of those searches ended with another path or site, and had values up to fourfold, or 1.5 eV, apart.", "In 97 random steps of this kind, searched with one potential, a second search with twice the tries found a path more than 0.1 eV lower, or one with no barrier, in 16, where barriers averaged 0.9 eV. Three slower ones hadn't ended, and neither search can find a mechanism that wasn't among its routes.", "In our DFT code, a finer k-mesh moved barriers and reaction energies by under 0.01 eV on average (under 1%), and by 0.17 eV at most.", "Energies are electronic ones, extrapolated to no smearing, with no zero-point, thermal or entropy terms and no spin–orbit coupling. They hold for this slab and coverage, and the slab's size wasn't varied for this case."], "doubts": ["Some of these results are doubtful; see the notes after them."], "reacting_bonds": {"site_and_mechanism": "at the grafted Ga, with the molecule's proton passed on by an OH bonded to one Ga and one Si", "bonds_to_form": ["Ga111–O122", "H123–O104", "H120–C113"], "bonds_to_break": ["O122–H123", "O104–H120", "Ga111–C113"]}, "outcome": "Three saddles were found on the path.", "values": [{"quantity": "barrier", "definition": "The energy of saddle 1 less that of the adsorbed complex. It's the path's largest rise from a minimum to a later saddle. The path itself starts 0.54 eV above the latter, and no barrier between those two was calculated.", "eV": {"r²SCAN+rVV10": 1.87, "CCSD(T) on a cluster": 2.12, "HSE06-D3(BJ)": 1.97, "rev-vdW-DF2": 1.83, "RPBE": 2.04, "ωB97M-V on a cluster": 2.1}, "agreement": "The slab's 3 methods with dispersion span 0.14 eV, or 7% of r²SCAN+rVV10's value.", "zero_point_term_to_add_eV": {"r²SCAN+rVV10": -0.18}}, {"quantity": "saddle's energy from the gas", "definition": "The energy of saddle 1 less that of the reactants apart. It's negative where the saddle lies below the gas's level.", "eV": {"r²SCAN+rVV10": 0.84, "CCSD(T) on a cluster": 1.16, "HSE06-D3(BJ)": 0.97, "rev-vdW-DF2": 0.91, "RPBE": 1.37, "ωB97M-V on a cluster": 1.12}, "agreement": "The slab's 3 methods with dispersion agree on the sign, and span 0.13 eV, or 15% of r²SCAN+rVV10's value. RPBE, without dispersion, has the same sign as r²SCAN+rVV10.", "zero_point_term_to_add_eV": {"r²SCAN+rVV10": -0.04}}, {"quantity": "reverse barrier", "definition": "The energy of saddle 1 less that of intermediate 4. It's the largest such rise on the way back from the path's end.", "eV": {"r²SCAN+rVV10": 1.76, "CCSD(T) on a cluster": 2.09, "HSE06-D3(BJ)": 1.85, "rev-vdW-DF2": 1.68, "RPBE": 1.99, "ωB97M-V on a cluster": 2.01}, "agreement": "The slab's 3 methods with dispersion span 0.17 eV, or 10% of r²SCAN+rVV10's value.", "zero_point_term_to_add_eV": {"r²SCAN+rVV10": -0.14}}, {"quantity": "adsorption energy", "definition": "The energy of the adsorbed complex less that of the reactants apart. It's negative where the gas binds. The value includes a change of the surface's own, in which O104–Ga111 parted. Only places near the reacting sites were searched.", "eV": {"r²SCAN+rVV10": -1.02, "CCSD(T) on a cluster": -0.96, "HSE06-D3(BJ)": -1.0, "rev-vdW-DF2": -0.92, "RPBE": -0.68, "ωB97M-V on a cluster": -0.99}, "agreement": "The slab's 3 methods with dispersion agree on the sign, and span 0.10 eV, or 10% of r²SCAN+rVV10's value. RPBE, without dispersion, has the same sign as r²SCAN+rVV10.", "zero_point_term_to_add_eV": {"r²SCAN+rVV10": 0.13}}, {"quantity": "reaction energy", "definition": "The energy of the products apart less that of the reactants apart. It's negative where the step releases energy. The surface after was relaxed from this path's end, and may not be in its lowest form.", "eV": {"r²SCAN+rVV10": -0.03, "CCSD(T) on a cluster": -0.03, "HSE06-D3(BJ)": -0.01, "rev-vdW-DF2": 0.04, "RPBE": -0.29, "ωB97M-V on a cluster": -0.01}, "agreement": "The slab's 3 methods with dispersion lie on both sides of zero, and span 0.07 eV.", "zero_point_term_to_add_eV": {"r²SCAN+rVV10": 0.06}}, {"quantity": "reaction energy to the lowest product found", "definition": "The same equation's energy, to the lowest product of a separate search over sites and conformers, which a learned potential proposed and DFT relaxed. No path to that product was calculated. This case's series take this value. Its route or site, before it relaxed: at the grafted Ga, with the molecule's proton passed on by an OH bonded to one Si. In it O97 is bonded to H123 and Si73; Ga111 is bonded to O98, O119, O122 and O104; O122 is bonded to H124 and Ga111; H123 is bonded to O97.", "eV": {"r²SCAN+rVV10": -0.61, "HSE06-D3(BJ)": -0.52, "rev-vdW-DF2": -0.49, "RPBE": -0.62}, "agreement": "The slab's 3 methods with dispersion agree on the sign, and span 0.12 eV, or 20% of r²SCAN+rVV10's value. RPBE, without dispersion, has the same sign as r²SCAN+rVV10."}, {"quantity": "reaction energy before anything leaves", "definition": "The energy of the path's end less that of the reactants apart.", "eV": {"r²SCAN+rVV10": -0.34, "CCSD(T) on a cluster": -0.35, "HSE06-D3(BJ)": -0.33, "rev-vdW-DF2": -0.25, "RPBE": -0.15, "ωB97M-V on a cluster": -0.32}, "agreement": "The slab's 3 methods with dispersion agree on the sign, and span 0.09 eV, or 26% of r²SCAN+rVV10's value. RPBE, without dispersion, has the same sign as r²SCAN+rVV10.", "zero_point_term_to_add_eV": {"r²SCAN+rVV10": 0.08}}, {"quantity": "desorption energy of what leaves", "definition": "The energy of the products apart less that of the path's end. It includes the surface's relaxation afterwards, and no barrier to it was searched for.", "eV": {"r²SCAN+rVV10": 0.31, "CCSD(T) on a cluster": 0.31, "HSE06-D3(BJ)": 0.32, "rev-vdW-DF2": 0.29, "RPBE": -0.14, "ωB97M-V on a cluster": 0.31}, "agreement": "The slab's 3 methods with dispersion agree on the sign, and span 0.03 eV, or 10% of r²SCAN+rVV10's value. RPBE, without dispersion, has the opposite sign to r²SCAN+rVV10.", "zero_point_term_to_add_eV": {"r²SCAN+rVV10": -0.02}}], "rate_constants": {"about": "log₁₀ of rates in s⁻¹ over one saddle at one site, by harmonic transition-state theory. Each takes its method's energies, and r²SCAN+rVV10's quantum vibrations of the atoms that the zero-point terms cover, with those under 50 cm⁻¹ raised to that. The spread is that of the methods with dispersion. It isn't the whole error, since tunnelling, other paths, anharmonic motion and the other atoms' entropy are left out. None is given where a barrier is too low for the theory, or from a molecule that the method binds by under 3kT. They haven't been checked against measurements, and aren't rates of growth or etching.", "tables": [{"of": "From the gas over saddle 1. It's for a free site and an ideal gas at 1 Torr, and holds while adsorbed molecules mostly desorb again. None is given where they would mostly fill the site.", "rates": [{"celsius": 200, "log10_per_second": {"r²SCAN+rVV10": -6.1, "CCSD(T) on a cluster": -9.5, "HSE06-D3(BJ)": -7.5, "rev-vdW-DF2": -6.8, "RPBE": -11.7, "ωB97M-V on a cluster": -9.0}, "spread_in_decades": 3.4}, {"celsius": 300, "log10_per_second": {"r²SCAN+rVV10": -4.6, "CCSD(T) on a cluster": -7.4, "HSE06-D3(BJ)": -5.8, "rev-vdW-DF2": -5.2, "RPBE": -9.2, "ωB97M-V on a cluster": -7.0}, "spread_in_decades": 2.8}, {"celsius": 400, "log10_per_second": {"r²SCAN+rVV10": -3.6, "CCSD(T) on a cluster": -5.9, "HSE06-D3(BJ)": -4.5, "rev-vdW-DF2": -4.0, "RPBE": -7.5, "ωB97M-V on a cluster": -5.6}, "spread_in_decades": 2.3}]}, {"of": "From the adsorbed complex over saddle 1. The molecule can desorb instead, so this doesn't rank gases by how readily they react.", "rates": [{"celsius": 100, "log10_per_second": {"r²SCAN+rVV10": -9.8, "CCSD(T) on a cluster": -13.1, "HSE06-D3(BJ)": -11.2, "rev-vdW-DF2": -9.2, "RPBE": -12.2, "ωB97M-V on a cluster": -13.0}, "spread_in_decades": 3.9}, {"celsius": 200, "log10_per_second": {"r²SCAN+rVV10": -4.8, "CCSD(T) on a cluster": -7.5, "HSE06-D3(BJ)": -5.9, "rev-vdW-DF2": -4.4, "RPBE": -6.7, "ωB97M-V on a cluster": -7.3}, "spread_in_decades": 3.1}, {"celsius": 300, "log10_per_second": {"r²SCAN+rVV10": -1.6, "CCSD(T) on a cluster": -3.8, "HSE06-D3(BJ)": -2.5, "rev-vdW-DF2": -1.2, "RPBE": -3.1, "ωB97M-V on a cluster": -3.7}, "spread_in_decades": 2.6}, {"celsius": 400, "log10_per_second": {"r²SCAN+rVV10": 0.7, "CCSD(T) on a cluster": -1.2, "HSE06-D3(BJ)": -0.1, "rev-vdW-DF2": 1.0, "RPBE": -0.6, "ωB97M-V on a cluster": -1.1}, "spread_in_decades": 2.2}]}, {"of": "Backwards from intermediate 4 over saddle 1. The molecule can desorb instead, so this doesn't rank gases by how readily they react.", "rates": [{"celsius": 100, "log10_per_second": {"r²SCAN+rVV10": -10.7, "CCSD(T) on a cluster": -15.2, "HSE06-D3(BJ)": -11.9, "rev-vdW-DF2": -9.5, "RPBE": -13.7, "ωB97M-V on a cluster": -14.0}, "spread_in_decades": 5.7}, {"celsius": 200, "log10_per_second": {"r²SCAN+rVV10": -6.0, "CCSD(T) on a cluster": -9.6, "HSE06-D3(BJ)": -7.0, "rev-vdW-DF2": -5.2, "RPBE": -8.4, "ωB97M-V on a cluster": -8.7}, "spread_in_decades": 4.4}, {"celsius": 300, "log10_per_second": {"r²SCAN+rVV10": -3.0, "CCSD(T) on a cluster": -5.9, "HSE06-D3(BJ)": -3.8, "rev-vdW-DF2": -2.3, "RPBE": -5.0, "ωB97M-V on a cluster": -5.2}, "spread_in_decades": 3.6}, {"celsius": 400, "log10_per_second": {"r²SCAN+rVV10": -0.9, "CCSD(T) on a cluster": -3.4, "HSE06-D3(BJ)": -1.6, "rev-vdW-DF2": -0.3, "RPBE": -2.6, "ωB97M-V on a cluster": -2.7}, "spread_in_decades": 3.1}]}]}, "notes": ["Where two minima follow each other on the path, the saddle between them wasn't located. They can differ in conformation or in bonding.", "This hydroxide can react further. The reaction energy leaves that out.", "HSE06-D3(BJ)'s exact exchange is on VASP's coarser grid (PRECFOCK = Fast). "], "states": {"about": "All of these are r²SCAN+rVV10's, unless a key names another method. An atom's number is its place in the cell, and a bonded neighbour is any atom within about 1.3 times the sum of the covalent radii, which at a saddle can be a mere contact. Energies count from the surface before the step, with any arriving gas far away. An imaginary wavenumber is from DFT's curvature along a direction that the optimiser's model gave, so its size is roughly a lower limit. Stiff vibrations are the harmonic ones above 1300 cm⁻¹, of the atoms around the reacting bonds alone. A slab's gap and edges are those of the whole thin slab at its k-points, surface states and underside included, so they aren't the material's own. Where a molecule has no bound empty level, its LUMO is a state of its box. The dipole is the whole cell's, and is positive where its positive end is on top. Bader's charges are from VASP's smooth valence density, in basins that critic2 found, and in tests lay up to 0.23 e from those of our DFT code (about 6% of Si's, and 10% of H's). ", "in_order": [{"state": "the surface before the step", "is": "a minimum", "lengths_Å": {"H120–C113": 3.06, "O104–H120": 0.97, "Ga111–C113": 1.95}, "bonded_neighbours_Å": {"O104": "H120 0.97, Si81 1.68, Ga111 2.16", "Ga111": "O98 1.82, O119 1.82, O104 2.16, C113 1.95", "C113": "H118 1.09, H117 1.10, C112 1.53, Ga111 1.95", "H120": "O104 0.97"}, "bader_charges_e": {"O104": -1.47, "Ga111": 1.67, "C113": -0.28, "H120": 0.69}, "gap_eV": {"r²SCAN+rVV10": 5.55, "HSE06-D3(BJ)": 6.35}, "band_edges_from_the_vacuum_eV": {"r²SCAN+rVV10": {"highest_filled": -6.84, "lowest_empty": -1.29}, "HSE06-D3(BJ)": {"highest_filled": -7.5, "lowest_empty": -1.15}}, "dipole_e_Å": 0.29}, {"state": "the arriving gas", "is": "a molecule of H₂O", "lengths_Å": {"O122–H123": 0.96}, "stiff_vibrations_per_cm": [1629, 3778, 3882], "bonded_neighbours_Å": {"O122": "H123 0.96, H124 0.96", "H123": "O122 0.96"}, "bader_charges_e": {"O122": -1.25, "H123": 0.62}, "homo_lumo_gap_eV": {"r²SCAN+rVV10": 7.19, "HSE06-D3(BJ)": 7.95}}, {"state": "the adsorbed complex", "is": "a minimum off the path, the lowest that was found with the gas whole, which may lie at another site", "energy_eV": -1.02, "lengths_Å": {"O122–H123": 0.99, "O122–Ga111": 2.02, "H123–O105": 1.77}, "bonded_neighbours_Å": {"O105": "H108 0.99, Si82 1.62", "Ga111": "O98 1.80, O119 1.88, O122 2.02, C113 1.94", "O122": "H124 0.99, H123 0.99, Ga111 2.02", "H123": "O122 0.99"}, "bader_charges_e": {"O105": -1.52, "Ga111": 1.68, "O122": -1.32, "H123": 0.69, "sum over the atoms from the gas": 0.05}, "gap_eV": {"r²SCAN+rVV10": 5.68, "HSE06-D3(BJ)": 6.41}, "dipole_e_Å": 0.44, "other_bonds_since_the_reactants": "O104–Ga111 parted"}, {"state": "the path's start", "is": "a minimum", "energy_eV": -0.48, "lengths_Å": {"Ga111–O122": 4.0, "H123–O104": 3.26, "H120–C113": 3.01, "O122–H123": 0.96, "O104–H120": 0.97, "Ga111–C113": 1.95}}, {"state": "saddle 1", "is": "a saddle", "energy_eV": 0.84, "lengths_Å": {"Ga111–O122": 3.73, "H123–O104": 3.02, "H120–C113": 1.43, "O122–H123": 0.97, "O104–H120": 1.26, "Ga111–C113": 2.09}, "angles_deg": {"H123–O122–Ga111": 91, "C113–Ga111–O122": 119, "O122–H123–O104": 105, "H120–O104–H123": 134, "O104–H120–C113": 154, "Ga111–C113–H120": 60}, "imaginary_wavenumber_per_cm": 1370, "bonded_neighbours_Å": {"O104": "Si81 1.62, Ga111 1.98", "Ga111": "O119 1.79, O98 1.80, O104 1.98, H120 1.84, C113 2.09", "C113": "H117 1.10, H118 1.11, C112 1.53, Ga111 2.09", "H120": "Ga111 1.84", "O122": "H123 0.97, H124 0.97", "H123": "O122 0.97"}, "bader_charges_e": {"O104": -1.47, "Ga111": 1.81, "C113": -0.45, "H120": 0.49, "O122": -1.28, "H123": 0.65}, "gap_eV": {"r²SCAN+rVV10": 5.83, "HSE06-D3(BJ)": 6.74}, "dipole_e_Å": 0.05}, {"state": "intermediate 1", "is": "a minimum", "energy_eV": -0.57, "lengths_Å": {"Ga111–O122": 3.56, "H123–O104": 3.05, "H120–C113": 1.1, "O122–H123": 0.97, "O104–H120": 2.39, "Ga111–C113": 2.64}}, {"state": "intermediate 2", "is": "a minimum", "energy_eV": -0.55, "lengths_Å": {"Ga111–O122": 3.65, "H123–O104": 4.16, "H120–C113": 1.1, "O122–H123": 0.96, "O104–H120": 2.38, "Ga111–C113": 2.67}}, {"state": "saddle 2", "is": "a saddle", "energy_eV": -0.25, "lengths_Å": {"Ga111–O122": 2.87, "H123–O104": 3.65, "H120–C113": 1.1, "O122–H123": 0.96, "O104–H120": 2.66, "Ga111–C113": 2.92}, "angles_deg": {"H123–O122–Ga111": 120, "C113–Ga111–O122": 153, "O122–H123–O104": 50, "H120–O104–H123": 120, "O104–H120–C113": 144, "Ga111–C113–H120": 47}, "bonded_neighbours_Å": {"O104": "Si81 1.61, Ga111 1.80", "Ga111": "O119 1.77, O98 1.79, O104 1.80", "C113": "H117 1.09, H118 1.09, H120 1.10, C112 1.52", "H120": "C113 1.10", "O122": "H123 0.96, H124 0.97", "H123": "O122 0.96"}, "bader_charges_e": {"O104": -1.45, "Ga111": 1.9, "C113": 0.04, "H120": -0.06, "O122": -1.31, "H123": 0.66}, "gap_eV": {"r²SCAN+rVV10": 5.89, "HSE06-D3(BJ)": 7.02}, "dipole_e_Å": 0.25}, {"state": "intermediate 3", "is": "a minimum", "energy_eV": -0.7, "lengths_Å": {"Ga111–O122": 2.11, "H123–O104": 3.42, "H120–C113": 1.09, "O122–H123": 0.97, "O104–H120": 4.82, "Ga111–C113": 4.17}}, {"state": "intermediate 4", "is": "a minimum", "energy_eV": -0.92, "lengths_Å": {"Ga111–O122": 2.01, "H123–O104": 2.83, "H120–C113": 1.09, "O122–H123": 0.97, "O104–H120": 5.9, "Ga111–C113": 6.32}, "bonded_neighbours_Å": {"O104": "Si81 1.60, Ga111 1.83", "Ga111": "O119 1.78, O98 1.82, O104 1.83, O122 2.01", "C113": "H120 1.09, H117 1.09, H118 1.09, C112 1.52", "H120": "C113 1.09", "O122": "H123 0.97, H124 1.00, Ga111 2.01", "H123": "O122 0.97"}, "bader_charges_e": {"O104": -1.48, "Ga111": 1.94, "C113": 0.05, "H120": 0.02, "O122": -1.3, "H123": 0.68}, "gap_eV": {"r²SCAN+rVV10": 5.44, "HSE06-D3(BJ)": 6.48}, "dipole_e_Å": 0.14}, {"state": "saddle 3", "is": "a saddle", "energy_eV": -0.2, "lengths_Å": {"Ga111–O122": 1.89, "H123–O104": 1.16, "H120–C113": 1.09, "O122–H123": 1.31, "O104–H120": 6.11, "Ga111–C113": 6.18}, "angles_deg": {"H123–O122–Ga111": 75, "C113–Ga111–O122": 136, "O122–H123–O104": 142, "H120–O104–H123": 123, "O104–H120–C113": 128, "Ga111–C113–H120": 62}, "imaginary_wavenumber_per_cm": 764, "bonded_neighbours_Å": {"O104": "H123 1.16, Si81 1.63, Ga111 2.06", "Ga111": "O119 1.77, O98 1.81, O122 1.89, O104 2.06, H123 2.00", "C113": "H117 1.09, H120 1.09, H118 1.09, C112 1.52", "H120": "C113 1.09", "O122": "H124 0.97, Ga111 1.89", "H123": "O104 1.16, Ga111 2.00"}, "bader_charges_e": {"O104": -1.47, "Ga111": 1.91, "C113": 0.01, "H120": 0.03, "O122": -1.25, "H123": 0.64}, "gap_eV": {"r²SCAN+rVV10": 5.56, "HSE06-D3(BJ)": 6.68}, "dipole_e_Å": -0.09}, {"state": "the path's end", "is": "a minimum", "energy_eV": -0.34, "lengths_Å": {"Ga111–O122": 1.8, "H123–O104": 0.98, "H120–C113": 1.09, "O122–H123": 2.09, "O104–H120": 6.06, "Ga111–C113": 6.23}, "bonded_neighbours_Å": {"O104": "H123 0.98, Si81 1.65, Ga111 2.22", "Ga111": "O119 1.77, O122 1.80, O98 1.82, O104 2.22", "C113": "H117 1.09, H120 1.09, H118 1.10, C112 1.52", "H120": "C113 1.09", "O122": "H124 0.97, Ga111 1.80", "H123": "O104 0.98"}, "bader_charges_e": {"O104": -1.45, "Ga111": 1.89, "C113": 0.01, "H120": 0.01, "O122": -1.25, "H123": 0.66}, "gap_eV": {"r²SCAN+rVV10": 5.36, "HSE06-D3(BJ)": 6.48}, "dipole_e_Å": -0.22}, {"state": "the surface after the step", "is": "a minimum", "lengths_Å": {"Ga111–O122": 1.8, "H123–O104": 0.98, "O122–H123": 2.15}, "stiff_vibrations_per_cm": [3590, 3689, 3742], "bonded_neighbours_Å": {"O104": "H123 0.98, Si81 1.65, Ga111 2.23", "Ga111": "O119 1.77, O122 1.80, O98 1.82, O104 2.23", "O122": "H124 0.97, Ga111 1.80", "H123": "O104 0.98"}, "bader_charges_e": {"O104": -1.47, "Ga111": 1.89, "O122": -1.26, "H123": 0.69}, "gap_eV": {"r²SCAN+rVV10": 5.29, "HSE06-D3(BJ)": 6.38}, "band_edges_from_the_vacuum_eV": {"r²SCAN+rVV10": {"highest_filled": -7.26, "lowest_empty": -1.97}, "HSE06-D3(BJ)": {"highest_filled": -8.21, "lowest_empty": -1.83}}, "dipole_e_Å": -0.32}, {"state": "the leaving gas", "is": "a molecule of C₂H₆", "lengths_Å": {"H120–C113": 1.09}, "bonded_neighbours_Å": {"C113": "H120 1.09, H117 1.09, H118 1.09, C112 1.52", "H120": "C113 1.09"}, "bader_charges_e": {"C113": 0.13, "H120": -0.05}, "homo_lumo_gap_eV": {"r²SCAN+rVV10": 8.33, "HSE06-D3(BJ)": 8.75}}]}, "structures": {"about": "Positions in Å of the reacting groups and the atoms that hold them, with the vacuum along +z. The slab is periodic in its plane, so two bonded atoms may be printed a cell apart. The minima and saddles are r²SCAN+rVV10's.", "the path's start": "Si81 5.00 12.30 12.68; O98 1.43 11.30 13.85; O104 4.64 11.53 14.11; Ga111 2.68 11.56 15.14; C112 2.31 8.79 15.92; C113 2.98 10.09 16.38; H114 2.72 8.44 14.97; H115 2.45 7.99 16.65; H116 1.23 8.93 15.77; H117 2.60 10.40 17.35; H118 4.06 9.94 16.50; O119 2.58 13.35 15.44; H120 4.99 10.63 14.20; O122 4.75 14.98 14.94; H123 5.54 14.63 14.50; H124 4.33 15.53 14.26", "saddle 1": "Si81 5.02 12.33 12.74; O98 1.43 11.28 13.86; O104 4.65 11.69 14.18; Ga111 2.81 11.77 14.91; C112 2.61 8.96 15.80; C113 3.55 10.15 16.00; H114 2.78 8.49 14.83; H115 2.77 8.21 16.57; H116 1.56 9.27 15.83; H117 3.46 10.63 16.98; H118 4.59 9.77 16.04; O119 2.51 13.40 15.60; H120 4.34 10.75 14.96; O122 4.67 15.00 14.98; H123 5.44 14.58 14.57; H124 4.31 15.55 14.27", "saddle 2": "Si81 5.00 12.34 12.77; O98 1.57 11.29 13.90; O104 4.66 11.64 14.18; Ga111 3.00 11.71 14.88; C112 2.06 7.94 15.69; C113 3.01 9.05 16.08; H114 2.56 7.17 15.10; H115 1.63 7.47 16.57; H116 1.23 8.33 15.09; H117 2.51 9.83 16.65; H118 3.85 8.69 16.68; O119 2.63 12.29 16.52; H120 3.49 9.47 15.17; O122 3.66 14.50 14.87; H123 4.04 14.91 15.66; H124 4.03 14.98 14.12", "saddle 3": "Si81 5.06 12.29 12.78; O98 1.52 11.22 13.80; O104 4.71 11.71 14.26; Ga111 2.92 10.92 14.90; C112 3.20 5.39 15.49; C113 4.63 5.07 15.90; H114 3.05 5.29 14.42; H115 2.48 4.74 16.00; H116 2.93 6.42 15.76; H117 4.78 5.19 16.97; H118 4.92 4.04 15.64; O119 3.19 9.35 15.67; H120 5.34 5.73 15.39; O122 3.16 12.58 15.78; H123 4.21 12.44 15.00; H124 2.55 13.23 15.39", "the path's end": "Si81 5.08 12.29 12.75; O98 1.52 11.23 13.79; O104 4.79 11.66 14.25; Ga111 2.81 11.02 15.05; C112 3.13 5.42 15.44; C113 4.53 5.10 15.93; H114 3.04 5.32 14.35; H115 2.37 4.78 15.90; H116 2.86 6.46 15.68; H117 4.62 5.24 17.01; H118 4.83 4.06 15.71; O119 3.21 9.41 15.67; H120 5.27 5.74 15.45; O122 2.96 12.54 16.02; H123 4.75 12.33 14.96; H124 2.39 13.20 15.60"}, "notes_on_the_results": {"doubts": ["The path's start lies 0.54 eV above the adsorbed complex. No path up to it was converged, so a higher saddle may lie there. Or a much easier way may start from that complex."]}, "run_times": ["search for the lowest product with the learned potential PET-MAD and D3(BJ), 3 runs (124 to 134 atoms): 396 to 920 s each on 16 vCPUs (AMD EPYC, Intel Xeon).", "first guesses at the step's saddles with the learned potential PET-MAD and D3(BJ), 3 runs (124 to 134 atoms): 373 to 832 s each on 16 vCPUs (AMD EPYC, Intel Xeon).", "relaxations with a learned potential, and not DFT, 4 runs (116 to 126 atoms): 28 to 69 s each on one shared H100.", "checks of the proposed structures with the learned potential PET-MAD and D3(BJ), 4 runs (124 to 134 atoms): 42 to 303 s each on 8 vCPUs (AMD EPYC, Intel Xeon).", "search for the step's paths with the learned potential PET-MAD and D3(BJ) (124 atoms): 5,360 s on 16 vCPUs (AMD EPYC).", "searches for saddles and their ends with a learned potential, and not DFT, 3 runs (124 atoms): 37 to 334 s each on one shared H100.", "single points of a molecule or a capped cluster in HSE06-D3(BJ), ωB97M-V, r²SCAN+rVV10, in a triple-zeta basis, in PySCF, 10 runs (3 to 21 atoms): 15 to 186 s each on 8 vCPUs (AMD EPYC, Intel Xeon).", "CCSD(T) of a molecule or a capped cluster in a triple-zeta basis, with MP2 in a quadruple-zeta one, in PySCF, 8 runs (13 to 21 atoms): 142 to 1,264 s each on 16 vCPUs (AMD EPYC).", "CCSD(T) of a molecule or a capped cluster in a triple-zeta basis, with MP2 in a quadruple-zeta one, in PySCF, 2 runs (3 to 8 atoms): 9 to 12 s each on 8 vCPUs (AMD EPYC)."]}